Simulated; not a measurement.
{"formula": "V5Rh6Si", "space_group": "Immm", "property": "electric field gradients and quadrupole couplings", "method": {"name": "r²SCAN", "program": "dft", "known_error": "In our tests on 74 crystals, none a known magnet or with a U, 83 quadrupole couplings lay typically 10% from the measured ones, but small ones can be far off, and in four salts with nearly degenerate d orbitals Fe's Mössbauer splittings were mostly 1.6 to 3 times too large."}, "notes": ["The gradients are for atoms at rest. Vzz is the tensor's principal value of largest size. A coupling is the size of eQVzz/h, for the isotope's tabulated quadrupole moment Q (Stone, IAEA, INDC(NDS)-0833, 2021). A site's number counts its element's sites in the structure's order.", "The gradients are those of the magnetic state, whose order, uneven filling of the orbitals or slight distortion can give a site a gradient or an asymmetry that the structure's symmetry forbids. Where it makes a site's atoms differ, the largest is given. An NQR line leaves out the hyperfine field of that order, which would split it.", "The remaining notes are on the crystal's structure and ground state.", "r²SCAN can give a metal moments that are too large, or that the real one lacks, and can choose the wrong order."], "caution": "Some of these results are doubtful; see the notes after them.", "structure": {"cell": {"a": 3.99, "b": 6.927, "c": 11.631}, "sites": [["V", "2a", 0, 0, 0], ["V", "4i", 0, 0, 0.3075], ["V", "4j", 0.5, 0, 0.1428], ["Rh", "4h", 0, 0.2095, 0.5], ["Rh", "8l", 0, 0.276, 0.1678], ["Si", "2d", 0.5, 0, 0.5]], "relaxed_in": "r²SCAN", "starting_structure": "a guess, made by putting other elements into another crystal's structure, and relaxing or resizing it with learned potentials"}, "values": {"sites": {"V1": {"Vzz_1e21_V_per_m2": 0.64, "asymmetry": 0.58, "Vzz_axis": "along c", "isotope": "51V", "quadrupole_coupling_size_MHz": 0.811, "highest_NQR_line_MHz": 0.168}, "V2": {"Vzz_1e21_V_per_m2": 1.22, "asymmetry": 0.47, "Vzz_axis": "along c", "isotope": "51V", "quadrupole_coupling_size_MHz": 1.53, "highest_NQR_line_MHz": 0.321}, "V3": {"Vzz_1e21_V_per_m2": 0.53, "asymmetry": 0.79, "Vzz_axis": "along b", "isotope": "51V", "quadrupole_coupling_size_MHz": 0.66, "highest_NQR_line_MHz": 0.132}, "Rh1": {"Vzz_1e21_V_per_m2": 0.61, "asymmetry": 0.83}, "Rh2": {"Vzz_1e21_V_per_m2": 3.33, "asymmetry": 0.37}, "Si": {"Vzz_1e21_V_per_m2": 0.68, "asymmetry": 0.7}}}, "ground_state": {"method": "r²SCAN", "program": "dft", "energy_above_hull_meV_per_atom": 0, "magnetic_order": "antiferromagnetic"}, "notes_on_the_results": {"notes": ["By Löwdin's projections, V1's d orbitals hold 3.88 electrons, and dxy + dx²−y² − (dxz + dyz)/2 − dz² is +0.01, with z along the axis of Vzz; V2's d orbitals hold 3.80 electrons, and dxy + dx²−y² − (dxz + dyz)/2 − dz² is 0.00, with z along the axis of Vzz; V3's d orbitals hold 3.81 electrons, and dxy + dx²−y² − (dxz + dyz)/2 − dz² is +0.14, with z along the axis of Vzz. These counts move charge from anions to cations, so they compare only between sites with like neighbours, and to about 0.03 electron. A positive imbalance makes Vzz more positive, but uneven p orbitals, which aren't counted, often outweigh it.", "At Rh1, Rh2 and Si, a coarser mesh of k-points may change the gradient by up to a quarter, or by 0.04 × 10²¹ V/m² where it is small.", "Where the asymmetry is near 1, Vzz's sign and axis say little."]}, "run_times": {"this_property": ["r²SCAN single point with electric field gradients, 2 runs (24 atoms, spin-polarised): 65 s (270 k-points) and 2.1 min (576 k-points) on 16 vCPUs (AMD EPYC).", "r²SCAN single point (24 atoms, 270 k-points, spin-polarised): 89 s on 16 vCPUs (AMD EPYC).", "Together these used 75 vCPU-minutes."]}}